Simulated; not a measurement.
{"material": "amorphous SiO₂/largely crystalline HfO₂ with an oxide layer of 75% Ti and 25% Li", "family": "dipole layers between amorphous silica and largely crystalline hafnia", "design": {"dopant": "Li", "codopant": "Ti", "share": 75}, "added_cations_1e14_per_cm2": {"Li": 1.81, "Ti": 5.44}, "method": "Learned potentials made this structure. NEP89 quenched the two films, and PET-MAD relaxed them, and then, with every mass set to 25 u, melted the middle of the stack at 5000 K, held it at 3200 K for 4.5 ps, cooled it to 1400 K in 9 ps and then to 100 K, and relaxed it. r²SCAN at 500 eV (PAW, Γ point, dipole correction) then relaxed it for up to 12 steps, towards 0.12 eV/Å. Atoms tagged 0 stayed where the potentials put them, and those tagged 2 moved as one body. The undoped stacks' and crystalline oxides' values were calculated beforehand in the DFT code, with the same PAW files. A threshold shift is the vacuum step of a blank, which is the same stack with a layer of HfO₂, less this stack's.", "check_against_measurements": "This method missed its check: for six elements, differences between mean shifts were 0.32 V off, where 0.25 was allowed and predicting no change gives 0.44. That supports a large change's direction, and not its size. The other quantities are unchecked. No measured shift was compared for Li. Measured with Ti alone, in other stacks: about +0.25 V for 1 nm of its oxide (Maeng et al., Applied Physics Letters 96, 082905, 2010).", "limits": "There is no silicon channel, gate metal or fixed charge, and the layer was put at the interface by hand. The potentials have no explicit long-range electrostatics. PET-MAD's energies favour large dipoles more than r²SCAN's do, so it probably exaggerates differences between layers. The slab's free faces can set its gap. The melt's height is fixed by an assumed volume for each oxide, which the added thickness mostly repeats.", "note": "This is one small glass. Its step scatters from glass to glass by 0.6 to 1.2 V, depending on the layer, so only the mean of many is a prediction. A state's shares are as the DFT code divides it among the atoms, and another division would give other shares.", "zero_of_the_shifts": "The blank only adds HfO₂ to HfO₂, which should shift nothing, yet its vacuum step lies 0.26 ± 0.05 V from that of the stack with no layer, for an unknown cause. So the zero of these shifts is unsure by about that much, and those from the blank were mostly more negative than the measured ones.", "threshold_shift_of_all_cells_V": {"mean": -0.454, "standard_error": 0.077, "cells": 128, "mean_from_the_stack_with_no_layer": -0.189}, "r2SCAN": {"vacuum_step_hafnia_less_silica_eV": -0.814, "slab_gap_eV": 3.127, "highest_filled_state_shares": {"O": 0.94, "Si": 0.0, "Hf": 0.05, "Li": 0.0, "Ti": 0.0}, "lowest_empty_state_shares": {"O": 0.18, "Si": 0.0, "Hf": 0.01, "Li": 0.0, "Ti": 0.81}, "threshold_shift_V": -0.162, "largest_force_left_eV_per_angstrom": 0.072, "dopants": {"Li": {"effective_coordination_number": 3.19, "oxygen_bond_angstrom": 1.932, "share_of_its_oxygens_on_Si": 0.29, "share_of_its_oxygens_on_Hf": 0.71}, "Ti": {"effective_coordination_number": 4.34, "oxygen_bond_angstrom": 1.868, "share_of_its_oxygens_on_Si": 0.24, "share_of_its_oxygens_on_Hf": 0.62}}, "Si_O_Si_bridges": 42, "oxygens_on_one_Si": 12, "O_O_bonds": 0}, "structure_from_the_learned_potentials": {"cell_angstrom": [10.5, 10.5, 29.0], "elements": "O O O O O O Si O Si Si Si O O O O O Si Si Si O O O O O O Si Si Si O O O Si O O O O Si O O O O Si O O O O Si Si O O Si Si O O Si O O O O O Si Si Si Si O O O Si O O O Si O O Hf O O Hf O Hf O O O Hf O Hf O O O O Hf O Hf Hf Hf Hf O O O O O O Hf O O O Hf O Hf O O O O Hf O O Hf Hf O O O Hf O O Hf O Hf O O O Hf Hf O O O Hf Hf O O O O Hf O O Li Ti O O O Ti Ti O Ti O Li O O O O O Ti O O O Ti", "tags": "101110011011010001010010011000100001011110010000100011110011111001010101211122122221221112212111211211222111121122221212211221122111221221112221111111111111111111111", "positions_angstrom": [[7.92, 2.752, 9.843], [5.072, 6.774, 6.655], [5.123, 6.455, 10.25], [7.308, 4.542, 11.698], [0.435, 7.634, 11.727], [7.881, 7.636, 6.318], [1.552, 8.604, 6.66], [5.471, 8.954, 10.654], [4.407, 5.084, 9.83], [4.148, 9.952, 6.493], [7.574, 0.782, 11.929], [3.128, 4.716, 10.745], [2.979, 3.093, 6.562], [2.625, 2.78, 12.509], [3.766, 5.393, 8.385], [9.77, 1.144, 8.75], [4.413, 2.364, 6.794], [9.208, 7.648, 18.703], [8.202, 1.289, 9.154], [5.483, 3.875, 9.999], [1.189, 4.68, 8.144], [5.832, 3.13, 6.486], [2.865, 8.479, 10.876], [2.469, 7.542, 7.525], [9.342, 5.638, 5.597], [0.016, 6.06, 11.778], [4.054, 9.542, 11.169], [9.357, 4.074, 6.044], [6.7, 7.83, 8.51], [0.802, 9.751, 7.524], [1.288, 6.869, 9.574], [0.252, 5.694, 9.005], [4.373, 0.968, 5.946], [9.897, 6.681, 8.005], [2.63, 5.498, 6.062], [7.434, 7.143, 11.084], [3.447, 0.871, 8.947], [8.918, 1.47, 12.55], [0.702, 9.659, 10.002], [3.798, 5.048, 13.248], [9.214, 6.022, 12.734], [7.42, 2.819, 6.766], [1.883, 1.278, 8.764], [4.337, 1.57, 14.614], [0.444, 3.66, 5.956], [4.423, 2.023, 8.382], [1.805, 4.212, 6.687], [0.62, 0.262, 8.763], [7.251, 10.136, 13.034], [3.784, 10.035, 8.086], [9.432, 7.019, 6.465], [6.34, 7.835, 6.932], [6.418, 1.974, 11.756], [10.091, 5.24, 10.406], [6.227, 7.62, 10.09], [1.269, 5.219, 12.507], [8.34, 2.939, 5.358], [7.462, 1.465, 7.699], [2.352, 4.523, 15.304], [3.752, 0.503, 10.482], [2.717, 4.368, 12.252], [7.611, 6.014, 12.291], [3.79, 5.097, 14.886], [3.541, 6.37, 7.11], [8.438, 3.956, 7.442], [7.812, 0.244, 10.35], [2.795, 9.296, 5.788], [6.764, 3.304, 10.839], [5.598, 9.187, 6.368], [9.81, 9.752, 14.859], [0.24, 7.899, 5.921], [1.314, 8.213, 10.474], [7.782, 3.161, 21.624], [0.074, 0.167, 17.639], [0.586, 5.111, 14.726], [5.601, 7.281, 17.359], [7.782, 10.162, 21.625], [3.944, 1.407, 22.121], [6.737, 6.291, 13.596], [1.278, 6.656, 23.216], [7.826, 1.409, 23.582], [10.31, 6.658, 21.823], [10.309, 3.158, 21.825], [8.929, 4.898, 17.857], [2.573, 4.907, 23.593], [1.279, 3.156, 23.217], [1.518, 4.678, 19.756], [7.49, 3.19, 14.424], [7.879, 6.678, 18.57], [7.826, 4.908, 23.58], [6.533, 3.156, 23.211], [1.56, 8.611, 19.416], [9.196, 4.907, 22.109], [0.461, 3.021, 19.709], [6.968, 3.214, 19.798], [5.836, 10.477, 18.837], [0.132, 1.406, 23.637], [8.906, 4.421, 19.88], [7.568, 3.017, 17.821], [5.386, 1.406, 23.642], [0.864, 7.101, 14.771], [5.79, 1.586, 19.935], [1.279, 10.156, 23.217], [0.132, 4.908, 23.639], [2.532, 6.66, 21.635], [5.885, 4.818, 19.731], [6.391, 6.574, 15.551], [5.005, 4.273, 15.552], [6.434, 2.989, 16.035], [10.308, 10.156, 21.826], [10.122, 3.644, 13.847], [7.351, 5.052, 16.446], [5.057, 10.156, 21.83], [6.532, 6.655, 23.21], [2.573, 1.41, 23.594], [5.385, 8.405, 23.642], [3.673, 7.917, 17.095], [9.196, 1.407, 22.109], [1.684, 1.496, 19.583], [2.531, 3.161, 21.634], [7.783, 6.66, 21.624], [5.923, 6.85, 19.336], [2.09, 6.644, 17.354], [2.574, 8.409, 23.591], [3.945, 8.406, 22.12], [10.161, 3.199, 17.873], [1.851, 6.611, 19.457], [5.386, 4.906, 23.642], [7.825, 8.408, 23.579], [5.979, 8.745, 19.825], [1.856, 10.347, 18.548], [9.04, 1.393, 17.547], [0.131, 8.405, 23.639], [5.057, 3.156, 21.83], [10.088, 5.559, 16.338], [6.533, 10.155, 23.211], [9.196, 8.406, 22.109], [9.21, 1.636, 19.881], [1.884, 0.388, 14.157], [9.518, 8.274, 17.235], [5.057, 6.656, 21.828], [3.944, 4.906, 22.121], [2.531, 10.162, 21.635], [3.855, 7.003, 19.153], [3.061, 8.889, 14.127], [4.023, 0.525, 16.201], [3.925, 9.844, 18.108], [4.195, 9.316, 15.617], [2.351, 0.973, 16.724], [3.23, 1.171, 13.282], [0.731, 0.19, 15.679], [7.687, 0.064, 18.254], [7.995, 9.839, 14.754], [7.276, 8.35, 15.4], [8.627, 10.258, 19.878], [1.676, 8.994, 16.532], [3.955, 9.978, 12.718], [10.203, 1.721, 15.661], [7.823, 1.004, 15.69], [5.421, 1.376, 17.071], [0.548, 7.454, 16.534], [4.183, 6.638, 15.327], [9.184, 8.542, 19.999], [10.354, 6.462, 18.708], [9.044, 2.311, 14.178]]}, "structure_after_r2SCAN": {"cell_angstrom": [10.5, 10.5, 29.0], "elements": "O O O O O O Si O Si Si Si O O O O O Si Si Si O O O O O O Si Si Si O O O Si O O O O Si O O O O Si O O O O Si Si O O Si Si O O Si O O O O O Si Si Si Si O O O Si O O O Si O O Hf O O Hf O Hf O O O Hf O Hf O O O O Hf O Hf Hf Hf Hf O O O O O O Hf O O O Hf O Hf O O O O Hf O O Hf Hf O O O Hf O O Hf O Hf O O O Hf Hf O O O Hf Hf O O O O Hf O O Li Ti O O O Ti Ti O Ti O Li O O O O O Ti O O O Ti", "tags": "101110011011010001010010011000100001011110010000100011110011111001010101211122122221221112212111211211222111121122221212211221122111221221112221111111111111111111111", "positions_angstrom": [[7.908, 2.758, 9.829], [5.072, 6.774, 6.655], [5.065, 6.485, 10.257], [7.27, 4.541, 11.69], [0.34, 7.654, 11.686], [7.881, 7.636, 6.318], [1.552, 8.604, 6.66], [5.426, 8.968, 10.654], [4.372, 5.1, 9.843], [4.148, 9.952, 6.493], [7.474, 0.793, 11.884], [3.081, 4.707, 10.729], [2.979, 3.093, 6.562], [2.454, 2.782, 12.443], [3.766, 5.393, 8.385], [9.77, 1.144, 8.75], [4.413, 2.364, 6.794], [8.93, 7.817, 18.595], [8.202, 1.289, 9.154], [5.469, 3.912, 9.954], [1.189, 4.68, 8.144], [5.832, 3.13, 6.486], [2.824, 8.484, 10.895], [2.469, 7.542, 7.525], [9.342, 5.638, 5.597], [-0.079, 6.083, 11.738], [4.013, 9.551, 11.192], [9.357, 4.074, 6.044], [6.7, 7.83, 8.51], [0.802, 9.751, 7.524], [1.285, 6.864, 9.578], [0.252, 5.694, 9.005], [4.373, 0.968, 5.946], [9.897, 6.681, 8.005], [2.63, 5.498, 6.062], [7.393, 7.145, 11.066], [3.447, 0.871, 8.947], [8.799, 1.494, 12.514], [0.687, 9.663, 9.995], [3.655, 5.034, 13.238], [9.134, 6.054, 12.722], [7.42, 2.819, 6.766], [1.883, 1.278, 8.764], [4.148, 1.685, 14.568], [0.444, 3.66, 5.956], [4.423, 2.023, 8.382], [1.805, 4.212, 6.687], [0.62, 0.262, 8.763], [7.084, 10.169, 12.977], [3.784, 10.035, 8.086], [9.432, 7.019, 6.465], [6.34, 7.835, 6.932], [6.328, 1.982, 11.673], [10.018, 5.258, 10.369], [6.185, 7.633, 10.088], [1.158, 5.233, 12.458], [8.34, 2.939, 5.358], [7.462, 1.465, 7.699], [2.094, 4.639, 15.255], [3.73, 0.504, 10.481], [2.594, 4.37, 12.219], [7.523, 6.024, 12.283], [3.543, 5.195, 14.861], [3.541, 6.37, 7.11], [8.438, 3.956, 7.442], [7.77, 0.239, 10.321], [2.795, 9.296, 5.788], [6.73, 3.32, 10.801], [5.598, 9.187, 6.368], [9.623, 9.834, 14.77], [0.24, 7.899, 5.921], [1.282, 8.214, 10.475], [7.519, 3.347, 21.525], [-0.177, 0.279, 17.577], [0.338, 5.23, 14.651], [5.334, 7.368, 17.284], [7.518, 10.348, 21.526], [3.68, 1.593, 22.022], [6.608, 6.318, 13.55], [1.014, 6.842, 23.118], [7.562, 1.595, 23.483], [10.046, 6.844, 21.724], [10.046, 3.344, 21.726], [8.668, 5.048, 17.756], [2.309, 5.093, 23.494], [1.015, 3.342, 23.118], [1.223, 4.86, 19.686], [7.262, 3.223, 14.377], [7.612, 6.837, 18.469], [7.562, 5.095, 23.481], [6.269, 3.342, 23.112], [1.271, 8.764, 19.36], [8.932, 5.093, 22.01], [0.173, 3.212, 19.615], [6.725, 3.331, 19.697], [5.572, 10.626, 18.775], [-0.132, 1.593, 23.538], [8.679, 4.583, 19.777], [7.313, 3.136, 17.721], [5.122, 1.592, 23.544], [0.658, 7.203, 14.696], [5.501, 1.744, 19.856], [1.015, 10.342, 23.118], [-0.132, 5.094, 23.54], [2.268, 6.846, 21.536], [5.679, 4.954, 19.623], [6.125, 6.672, 15.482], [4.747, 4.404, 15.584], [6.174, 3.089, 15.97], [10.045, 10.342, 21.727], [9.906, 3.718, 13.79], [7.112, 5.169, 16.347], [4.793, 10.343, 21.731], [6.269, 6.842, 23.111], [2.309, 1.596, 23.495], [5.122, 8.592, 23.543], [3.424, 8.043, 17.061], [8.932, 1.593, 22.01], [1.386, 1.668, 19.523], [2.267, 3.347, 21.535], [7.52, 6.847, 21.525], [5.664, 6.991, 19.275], [1.836, 6.776, 17.291], [2.31, 8.595, 23.492], [3.681, 8.592, 22.021], [9.891, 3.341, 17.766], [1.578, 6.782, 19.392], [5.122, 5.092, 23.543], [7.561, 8.594, 23.48], [5.707, 8.888, 19.746], [1.595, 10.507, 18.522], [8.794, 1.508, 17.47], [-0.132, 8.592, 23.54], [4.793, 3.343, 21.731], [9.847, 5.68, 16.251], [6.269, 10.342, 23.112], [8.933, 8.593, 22.01], [8.91, 1.815, 19.789], [1.752, 0.413, 14.131], [9.251, 8.416, 17.116], [4.793, 6.842, 21.729], [3.68, 5.092, 22.022], [2.267, 10.349, 21.536], [3.59, 7.163, 19.087], [2.906, 8.944, 14.1], [3.765, 0.642, 16.153], [3.644, 9.985, 18.075], [3.986, 9.435, 15.599], [2.097, 1.104, 16.683], [3.08, 1.201, 13.24], [0.52, 0.266, 15.627], [7.42, 0.209, 18.199], [7.805, 9.903, 14.708], [7.043, 8.42, 15.329], [8.35, 10.423, 19.81], [1.429, 9.117, 16.476], [3.871, 10.002, 12.732], [9.988, 1.802, 15.596], [7.61, 1.048, 15.629], [5.175, 1.483, 17.016], [0.298, 7.573, 16.459], [3.921, 6.76, 15.22], [8.912, 8.708, 19.891], [10.088, 6.64, 18.589], [8.845, 2.378, 14.131]]}, "run_times": ["melt and quench of 2 cells with the learned potential PET-MAD, 64 runs (165 atoms): 2,270 to 5,485 s each on 4 vCPUs (AMD EPYC, Intel Xeon).", "r²SCAN relaxation, 128 runs (165 atoms): 124 to 843 s each on 16 vCPUs (AMD EPYC, Intel Xeon).", "HSE06 single point, 4 runs (165 atoms): 485 to 1,230 s each on 16 vCPUs (AMD EPYC, Intel Xeon)."]}